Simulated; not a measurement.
{"formula": "V3Co", "space_group": "Pm-3n", "property": "shifts of the vibrations at Γ with pressure", "method": {"name": "harmonic modes at Γ, from force constants by perturbation theory in r²SCAN, in cells with 2% less and more volume, with the shape and atoms relaxed", "program": "The DFT code, with our own scripts for the modes and their slopes", "known_error": "In our only test on a metal, Sb, the slope was nearly twice the measured one, while in 14 insulators without moments, half of 62 measured slopes, all under 10 cm⁻¹ per GPa, were met within 0.4."}, "notes": ["A Grüneisen parameter is −d ln ν/d ln V, and a slope is that times the frequency over the bulk modulus, both at zero pressure and 0 K.", "In our tests, two codes' Grüneisen parameters differed by up to 0.15 for lines above 170 cm⁻¹, and mostly by up to 0.4 for those from 90 to 150, and none under 90 was compared.", "The k-points can move a metal's low modes far: in our tests a denser mesh raised one by half in one metal, and made a large imaginary one real in another."], "caution": "Some of these results are doubtful; see the notes after them.", "structure": {"cell": {"a": 4.616}, "sites": [["V", "6c", 0.25, 0, 0.5], ["Co", "2a", 0, 0, 0]], "relaxed_in": "r²SCAN", "starting_structure": "a calculated one from the Materials Project"}, "values": {"highest_mode_slope_cm-1_per_GPa": 2.5, "highest_mode_gruneisen_parameter": 1.53, "least_gruneisen_parameter_of_modes_from_50_cm-1": 0.98, "modes": [{"frequency_cm-1": 171, "symmetry": "T1u", "allowed_in": "infrared", "gruneisen_parameter": 1.22, "slope_cm-1_per_GPa": 0.9, "kinetic_energy_and_motion": "V 99%"}, {"frequency_cm-1": 204, "symmetry": "T2u", "allowed_in": "neither Raman nor infrared", "gruneisen_parameter": 0.98, "slope_cm-1_per_GPa": 0.9, "kinetic_energy_and_motion": "Co 82%, V 18%"}, {"frequency_cm-1": 240, "symmetry": "T1g", "allowed_in": "neither Raman nor infrared", "gruneisen_parameter": 1.05, "slope_cm-1_per_GPa": 1.1, "kinetic_energy_and_motion": "V 100%"}, {"frequency_cm-1": 240, "symmetry": "T1u", "allowed_in": "infrared", "gruneisen_parameter": 1.95, "slope_cm-1_per_GPa": 2.0, "kinetic_energy_and_motion": "Co 71%, V 29%"}, {"frequency_cm-1": 293, "symmetry": "T2g", "allowed_in": "Raman", "gruneisen_parameter": 1.29, "slope_cm-1_per_GPa": 1.7, "kinetic_energy_and_motion": "V 100%"}, {"frequency_cm-1": 295, "symmetry": "T2u", "allowed_in": "neither Raman nor infrared", "gruneisen_parameter": 2.07, "slope_cm-1_per_GPa": 2.7, "kinetic_energy_and_motion": "V 82%, Co 18%"}, {"frequency_cm-1": 363, "symmetry": "Eg", "allowed_in": "Raman", "gruneisen_parameter": 1.54, "slope_cm-1_per_GPa": 2.5, "kinetic_energy_and_motion": "V 100%"}, {"frequency_cm-1": 380, "symmetry": "A2g", "allowed_in": "neither Raman nor infrared", "gruneisen_parameter": 1.53, "slope_cm-1_per_GPa": 2.5, "kinetic_energy_and_motion": "V 100%"}], "bulk_modulus_GPa": 228}, "ground_state": {"method": "r²SCAN", "program": "dft", "energy_above_hull_meV_per_atom": 0, "magnetic_order": "none"}, "notes_on_the_results": {"notes": ["If it's really a metal, free electrons largely hide the infrared lines.", "A separate calculation of its harmonic spectrum, by frozen waves, found no imaginary mode at its own wavevectors."]}, "run_times": {"this_property": ["r²SCAN relaxation in a fixed cell, 3 runs (8 atoms, 11×11×11 k-mesh, 1 step): 6 to 9 s each on 16 vCPUs, summing to 23 s.", "r²SCAN DFPT Γ-point phonons with their ground state, 3 runs (8 atoms, 11×11×11 k-mesh): 4.3 to 5.4 min each on 16 vCPUs (AMD EPYC), summing to 14 min.", "Together these used 3.9 vCPU-hours."]}}